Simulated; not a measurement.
{"formula": "Ba2PdO3", "space_group": "Immm", "property": "electronic permittivity and Born charges", "method": {"name": "HSE06 perturbation theory, with the ions held, on the structure from r²SCAN", "program": "dft", "known_error": "In our tests of HSE06 on 19 crystals without moments, the electronic permittivity was typically 2% from the measured one, and at worst 35% too low."}, "notes": ["The indices and the reflectance, at normal incidence, hold well below the gap and above the vibrations, and the polarisability is by Clausius and Mossotti's relation. A single permittivity is a mean over directions, and the single index and the reflectance follow from the mean electronic permittivity. The principal indices are listed lowest first, and the birefringence is their spread.", "Tensors have x along a and y in the plane of a and b, and a Born tensor is that of the atom at its site's listed position, with a row for each direction of the field. An element's sites are numbered in the structure's order.", "The structure's stability wasn't tested in HSE06."], "caution": "Some of these results are doubtful; see the notes after them.", "structure": {"cell": {"a": 3.847, "b": 4.102, "c": 13.313}, "sites": [["Ba", "4i", 0, 0, 0.3546], ["Pd", "2a", 0, 0, 0], ["O", "2d", 0.5, 0, 0.5], ["O", "4i", 0, 0, 0.1546]], "relaxed_in": "r²SCAN", "starting_structure": "a measured one from the Crystallography Open Database"}, "values": {"electronic_permittivity": 4.72, "refractive_index": 2.17, "principal_refractive_indices": [2.033, 2.24, 2.241], "birefringence": 0.208, "reflectance_below_the_gap": 0.137, "electronic_polarisability_Å3_per_formula_unit": 13.9, "electronic_permittivity_tensor": [[4.13, 0, 0], [0, 5.02, 0], [0, 0, 5.02]], "born_charges_e": [{"site": "Ba", "mean": 2.81, "tensor": [[2.99, 0, 0], [0, 2.55, 0], [0, 0, 2.91]]}, {"site": "Pd", "mean": 1.6, "tensor": [[-0.61, 0, 0], [0, 2.94, 0], [0, 0, 2.46]]}, {"site": "O1", "mean": -2.45, "tensor": [[-1.6, 0, 0], [0, -4.24, 0], [0, 0, -1.52]]}, {"site": "O2", "mean": -2.39, "tensor": [[-1.89, 0, 0], [0, -1.9, 0], [0, 0, -3.38]]}]}, "ground_state": {"method": "r²SCAN", "program": "dft", "energy_above_hull_meV_per_atom": 0, "magnetic_order": "none"}, "notes_on_the_results": {"notes": ["Where the gap without exact exchange is narrow or closed, as it is here, HSE06's electronic permittivity can be far off.", "The remaining notes are on the crystal's structure and ground state.", "In r²SCAN, a gap as narrow as this crystal's is often half the real one, or less."]}, "run_times": {"this_property": ["HSE06 single point (6 atoms, 72 k-points): 8 s on 16 vCPUs (AMD EPYC).", "HSE06 DFPT permittivity and Born charges with their ground state (6 atoms, 72 k-points, 256-point k-mesh for the field's response in a reduced basis, 18-point k-mesh for the exact exchange in that response): 5.8 min on 32 vCPUs (AMD EPYC).", "Together these used 3.1 vCPU-hours."]}}